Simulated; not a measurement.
{"formula": "Na3SmBr6", "space_group": "R-3", "property": "Seebeck coefficient against doping and temperature", "of": {"carriers": "holes"}, "method": {"name": "Boltzmann equation at a constant relaxation time, on HSE06's bands without spin–orbit coupling, as our own script fitted them to its levels and r²SCAN's", "program": "Our DFT code and BoltzTraP2 26.3.1", "known_error": "In our only tests with gaps over 1 eV in r²SCAN, on three oxides and TiCoSb, whose gaps reach 2.2 eV, it fell short of all 14 measured coefficients, typically by a third. Those tests were with spin–orbit coupling."}, "notes": ["BoltzTraP2 interpolated the bands from 112 k-points that symmetry leaves distinct, and misses further points near the edges by about 3 meV.", "Each mass is that of one parabolic band with as many holes and the same conductivity or Seebeck coefficient.", "The values without an axis are for grains of all orientations side by side.", "While one sign of carrier conducts, the coefficient depends on how the relaxation time changes with energy, and not on its length. The second set of values has scattering in proportion to the density of states, which in doped crystals missed measurements by more, nearly always falling short, and sometimes had the wrong sign.", "Doping only moves the Fermi level in the static crystal's bands, which is crude at 10²¹ per cm³. Phonon drag and polarons are left out, and whether the crystal can be so doped or so heated isn't calculated.", "The remaining notes are on the crystal's structure and ground state.", "Sm is calculated as trivalent, with its 4f electrons held in the core, so their moment and levels are left out. Its PAW file is pslibrary's, regenerated with an added f projector that was set by agreement with VASP.", "Sm's empty 4f level may really lie below the conduction band, and narrow the gap.", "The gap in r²SCAN+rVV10 is usually too narrow, unless a real 4f level lies inside it."], "caution": "Some of these results are doubtful; see the notes after them.", "values": {"net_doping_per_cm3": [1e+18, 1e+19, 1e+20, 1e+21], "seebeck_coefficient_microvolt_per_K": {"300 K": [740, 542, 344, 151], "600 K": [809, 611, 412, 217], "900 K": [853, 655, 457, 260]}, "seebeck_coefficient_with_scattering_by_density_of_states_microvolt_per_K": {"300 K": [698, 500, 302, 108], "600 K": [768, 569, 371, 175], "900 K": [820, 621, 423, 228]}, "seebeck_coefficient_by_axis_microvolt_per_K": {"a": {"300 K": [739, 541, 343, 151], "600 K": [805, 607, 409, 212], "900 K": [845, 647, 449, 251]}, "c": {"300 K": [741, 543, 345, 153], "600 K": [818, 620, 422, 228], "900 K": [872, 674, 476, 281]}}, "conductivity_over_relaxation_time_1e18_per_ohm_m_s": {"300 K": [0.0072, 0.072, 0.71, 6.6], "600 K": [0.0048, 0.048, 0.47, 4.4], "900 K": [0.0034, 0.034, 0.34, 3.2]}, "conductivity_over_relaxation_time_by_axis_1e18_per_ohm_m_s": {"a": {"300 K": [0.0079, 0.079, 0.78, 7.2], "600 K": [0.0051, 0.051, 0.51, 4.7], "900 K": [0.0036, 0.036, 0.36, 3.4]}, "c": {"300 K": [0.0058, 0.058, 0.58, 5.4], "600 K": [0.004, 0.04, 0.4, 3.7], "900 K": [0.0031, 0.031, 0.31, 2.9]}}, "fermi_level_below_the_valence_band_top_eV": {"300 K": [-0.17, -0.11, -0.05, 0.03], "600 K": [-0.39, -0.27, -0.15, -0.02], "900 K": [-0.63, -0.46, -0.28, -0.09]}, "conductivity_mass_in_electron_masses": {"300 K": [3.9, 3.9, 4.0, 4.3], "600 K": [5.9, 5.9, 6.0, 6.5], "900 K": [8.2, 8.2, 8.3, 8.7]}, "seebeck_mass_in_electron_masses": {"300 K": [6.7, 6.7, 6.7, 6.2], "600 K": [5.8, 5.8, 5.7, 5.5], "900 K": [5.4, 5.4, 5.4, 5.3]}, "highest_power_factor_over_relaxation_time_1e10_W_per_m_K2_s": {"300 K": 15, "600 K": 20, "900 K": 22}, "doping_at_that_power_factor_per_cm3": {"300 K": 7e+20, "600 K": 1e+21, "900 K": 1e+21}, "seebeck_coefficient_at_that_power_factor_microvolt_per_K": {"300 K": 176, "600 K": 217, "900 K": 260}, "gap_of_these_bands_eV": 5.58}, "structure": {"cell": {"a": 7.297, "c": 20.157}, "sites": [["Na", "3a", 0, 0, 0], ["Na", "6c", 0, 0, 0.3116], ["Sm", "3b", 0, 0, 0.5], ["Br", "18f", 0.0137, 0.3646, 0.252]], "relaxed_in": "r²SCAN+rVV10", "starting_structure": "a calculated one from the Open Quantum Materials Database"}, "ground_state": {"method": "r²SCAN+rVV10", "program": "our DFT code", "energy_above_hull_meV_per_atom": 38, "magnetic_order_without_4f_moments": "none"}, "notes_on_the_results": {"notes": ["The bands are r²SCAN's, corrected by a fit to HSE06's own levels at 52 k-points. Near the edges the fit misses a point that is left out of it by about 1 meV, on average.", "The bands have a gap of 5.58 eV, against a gap of 4.86 eV in r²SCAN. The 4f electrons of Sm are held in the core. That leaves out their moments, which would scatter the carriers, and their levels, which may lie in the gap and trap them.", "Within 0.3 eV of their top, the valence bands have maxima at Γ (one valley, shared by 3 bands) and at Γ (one valley, shared by 2 bands, 0.17 eV lower).", "These bands leave out spin–orbit coupling, which our DFT code can't give with the PAW files that we made to hold 4f in the core. It would change the coefficient wherever it splits or moves a band's edge, and may well split the holes', which several bands share. In VASP's r²SCAN, the bands have a gap of 4.68 eV with it, and a gap of 4.87 eV without.", "The highest power factor is sought among the dopings of 10¹⁷ to 10²¹ per cm³ that give the coefficient the carriers' own sign, and leave the Fermi level within 0.5 eV of the gap. At 600 and 900 K it is still rising at one of those limits.", "The remaining notes are on the crystal's structure and ground state.", "Another structure of this formula, one built by analogy with a form of Na₃GdBr₆, in space group R3, lies 13 meV per atom below the crystal."]}, "run_times": {"this_property": ["Our DFT code, r²SCAN single point, 2 runs (10 atoms): 8 s (50 k-points) and 13 s (5×5×5 k-mesh) on 4 vCPUs (Intel Xeon).", "Our DFT code, r²SCAN single point with band energies, 8 runs (10 atoms, 50 k-points): from 7 s (bands at 3 k-points) to 15 s (bands at 47 k-points) on 4 vCPUs (Intel Xeon), summing to 96 s.", "Our DFT code, r²SCAN single point with band energies (10 atoms, 50 k-points, bands at 104 k-points): 5 s on 16 vCPUs (AMD EPYC).", "Gaussian-process model of a hybrid's correction to the bands, 3 runs: 1 to 2 s each on 4 vCPUs (Intel Xeon), summing to 4 s.", "Our DFT code, HSE06 single point with band energies, 2 runs (10 atoms, 16 k-points, light settings): 72 s (bands at 20 k-points) and 2.2 min (bands at 28 k-points) on 16 vCPUs (AMD EPYC).", "BoltzTraP2, band interpolation and Boltzmann transport (10 atoms, 15 bands, 112 irreducible k-points): 5 s on 4 vCPUs (Intel Xeon).", "BoltzTraP2, band interpolation and search for valleys (10 atoms, 15 bands, 112 irreducible k-points): 3 s on 4 vCPUs (Intel Xeon).", "Together these used 64 vCPU-minutes."]}}